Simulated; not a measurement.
{"formula": "CdF2·2H2O", "space_group": "C2/m", "property": "relaxed structure and formation energy", "method": {"name": "r²SCAN+rVV10", "program": "dft", "known_error": "On molecular and organic crystals with hydrogen in our tests, none with a Hubbard U, it put 14 formation energies 0.1 eV per atom below their measured enthalpies, and made volumes 5% too small, on average. Its competing phases and elements may have used any of our builds. Put on one zero, their energies agreed within 0.13 meV per atom in nine of ten, but about one magnetic run in fifty ended in another state."}, "notes": ["The hull is built from a list of measured and predicted phases of these elements, in the same method. Most of those were relaxed by a learned potential and then loosely by DFT, which in a few left the potential's cell as it was.", "The formation energy leaves out zero-point energy, which matters with so much hydrogen.", "The formation energy is relative to hcp Cd, O₂ molecules, H₂ molecules and F₂ molecules.", "Our list of phases has no other structure of this formula, so none was compared.", "The gap in r²SCAN+rVV10 is typically 20 to 30% too narrow, by our tests."], "structure": {"cell": {"a": 6.438, "b": 8.009, "c": 3.409, "beta": 102.49}, "sites": [["Cd", "2a", 0, 0, 0], ["O", "4g", 0, 0.2773, 0], ["H", "8j", 0.0995, 0.3495, 0.1828], ["F", "4i", 0.2354, 0, 0.5895]], "relaxed_in": "r²SCAN+rVV10", "before_relaxation": {"source": "a calculated one, made by putting other elements into a structure from the Materials Project or the Crystallography Open Database and relaxing it with the learned potential PET-OMat", "space_group": "C2/m", "cell": {"a": 7.166, "b": 8.116, "c": 3.536, "beta": 110.15}, "sites": [["Cd", "2a", 0, 0, 0], ["O", "4g", 0, 0.2765, 0], ["H", "8j", 0.1107, 0.3492, 0.1585], ["F", "4i", 0.2241, 0, 0.6482]]}}, "values": {"formation_energy_eV_per_atom": -1.535, "energy_above_hull_meV_per_atom": 19, "cohesive_energy_eV_per_atom": 3.55, "band_gap_eV": 4.46, "gap_is_direct": false, "least_direct_gap_eV": 4.62, "density_g_per_cm3": 3.61, "volume_Å3_per_atom": 9.53, "magnetic_order": "none", "dimensions_of_bonding": 1, "is_polar": false, "nearest_neighbours_Å": {"O–H": 0.98, "H–F": 1.68, "Cd–O": 2.22}, "neighbours": {"Cd": "2 O at 2.22 Å and 4 F (2 at 2.24 and 2 at 2.27 Å) [CdO₂F₄ octahedron, angles 82 to 98°]", "O": "2 H at 0.98 Å (108° apart) and 1 Cd at 2.22 Å", "H": "1 O at 0.98 Å, facing 1 F at 1.68 Å (O–H···F 168°)", "F": "2 H at 1.68 Å (bonded to other atoms) and 2 Cd at 2.24 and 2.27 Å (Cd–F–Cd 98°)"}, "shortest_distances_of_other_pairs_Å": {"Cd–Cd": 3.41}, "lowest_mixture_of_other_formulas": [{"formula": "H2O", "space_group": "R-3", "share_of_atoms": 0.667, "formation_energy_eV_per_atom": -1.067, "structure_is_from": "the Materials Project"}, {"formula": "CdF2", "space_group": "Fm-3m", "share_of_atoms": 0.333, "formation_energy_eV_per_atom": -2.529, "structure_is_from": "the Materials Project"}], "energy_above_that_mixture_meV_per_atom": 19}, "notes_on_the_results": {"notes": ["DFT reaches this structure both by itself and after a learned potential has taken the relaxation's first steps. No distortion of lower symmetry was looked for, except any that an order of spins or orbitals brings, so the crystal may be unstable against one.", "Through its 2 O and 4 F, Cd shares edges with 2 Cd.", "The strongest bonds, judged by their lengths, form chains, and the shortest contact between those is H–F at 1.68 Å. Between atoms other than H it is O–F at 2.65 Å.", "No moments survive from a start with parallel spins.", "The band gap is indirect, from the zone-boundary point k = (0, 1, 0) to Γ. The least direct gap lies at Γ. Here k is in the reciprocal axes of the conventional cell."]}, "run_times": {"relaxation_and_ground_state": ["r²SCAN+rVV10 single point, 2 runs (9 atoms, spin-polarised): 6 s (120 k-points) and 6 s (105 k-points) on 4 vCPUs (AMD EPYC).", "r²SCAN+rVV10 relaxation, 2 runs (9 atoms): 4 s (480 k-points, 2 steps) and 8 s (120 k-points, 10 steps) on 16 vCPUs (Intel Xeon).", "r²SCAN+rVV10 relaxation, 2 runs (9 atoms, 75 k-points, 8 steps): 10 to 11 s each on 4 vCPUs (Intel Xeon).", "r²SCAN+rVV10 single point with band energies (9 atoms, 120 k-points, bands at 195 k-points): 3 s on 16 vCPUs (Intel Xeon).", "r²SCAN+rVV10 single point with band energies (9 atoms, 120 k-points, bands at 10 k-points): 4 s on 4 vCPUs (Intel Xeon).", "Together these used 6.5 vCPU-minutes."]}}